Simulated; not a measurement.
{"formula": "ZnFeP2O7", "space_group": "P-1", "property": "Bader charges", "method": {"name": "r²SCAN+U (U = 2.5 eV on Fe), with Bader's analysis of the density", "program": "our DFT code", "known_error": "In our tests on over 100 crystals, our DFT code's and VASP's mean charges of an element differed by 0.01 e in the median, and by about 0.3 e at most, in perchlorates, where our DFT code's match a calculation with all the electrons."}, "notes": ["Sites are numbered by element in the order of the structure's list, and are given only where an element's atoms differ by 0.05 e or more.", "A Bader charge is not an oxidation state: in a salt it's usually smaller, and in an alloy it also counts how the atoms share the space.", "Our own script averages the atoms' charges, and gives any maximum of the density on a bond between two like atoms of a non-metal or metalloid to those atoms.", "The remaining notes are on the crystal's structure and ground state.", "In our tests on oxides, the gap in r²SCAN with a U missed measured ones by 0.5 eV on average, and was about as often too wide as too narrow.", "r²SCAN+U can choose the wrong magnetic order, or give one to a crystal that really has none."], "caution": "The crystal's structure or ground state is in some doubt; see the notes after the results.", "values": {"mean_charges_e": {"Zn": 1.45, "Fe": 1.54, "P": 3.88, "O": -1.54}, "charges_of_unlike_sites_e": {"O1": -1.51, "O2": -1.52, "O3": -1.61, "O4": -1.52, "O5": -1.53, "O6": -1.55, "O7": -1.52}, "mean_basin_volumes_Å3": {"Zn": 9.9, "Fe": 11.1, "P": 2.8, "O": 14.3}}, "structure": {"cell": {"a": 6.124, "b": 6.726, "c": 7.044, "alpha": 77.05, "beta": 64.69, "gamma": 79.52}, "sites": [["Zn", "2i", 0.192, 0.1667, 0.3827], ["Fe", "2i", 0.4102, 0.306, 0.695], ["P", "2i", 0.1443, 0.6333, 0.1944], ["P", "2i", 0.2667, 0.8194, 0.7432], ["O", "2i", 0.0912, 0.9295, 0.6426], ["O", "2i", 0.1121, 0.3349, 0.6295], ["O", "2i", 0.0965, 0.7544, 0.9869], ["O", "2i", 0.22, 0.4125, 0.1636], ["O", "2i", 0.3222, 0.7445, 0.2158], ["O", "2i", 0.4005, 0.6292, 0.6464], ["O", "2i", 0.4481, 0.9595, 0.7254]], "relaxed_in": "r²SCAN+U (U = 2.5 eV on Fe)", "starting_structure": "a calculated one from the Materials Project"}, "ground_state": {"method": "r²SCAN+U", "program": "our DFT code", "energy_above_hull_meV_per_atom": 20, "magnetic_order": "antiferromagnetic"}, "notes_on_the_results": {"notes": ["The remaining notes are on the crystal's structure and ground state.", "Another structure of this formula, one from the Materials Project in space group P2_1/c, lies 18 meV per atom below the crystal."]}, "run_times": {"this_property": ["Our DFT code, r²SCAN+U single point with Bader charges (44 atoms, 90 k-points, spin-polarised): 2.9 min on 16 vCPUs (AMD EPYC)."]}}